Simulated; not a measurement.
{"formula": "GaSi3C3N", "space_group": "Pm", "property": "Seebeck coefficient against doping and temperature", "of": {"carriers": "holes"}, "method": {"name": "Boltzmann equation at a constant relaxation time, on HSE06's bands with spin–orbit coupling, as our own script fitted them to its levels and r²SCAN's", "program": "The DFT code and BoltzTraP2 26.3.1", "known_error": "In our only tests with gaps over 1 eV in r²SCAN, on three oxides and TiCoSb, whose gaps reach 2.2 eV, it fell short of all 14 measured coefficients, typically by a third."}, "notes": ["BoltzTraP2 interpolated the bands from 479 k-points that symmetry leaves distinct, and misses further points near the edges by about 1 meV.", "Each mass is that of one parabolic band with as many holes and the same conductivity or Seebeck coefficient.", "The values without an axis are for grains of all orientations side by side. In so low a symmetry the axes are the conductivity's principal ones, which are found anew at each doping and temperature.", "While one sign of carrier conducts, the coefficient depends on how the relaxation time changes with energy, and not on its length. The second set of values has scattering in proportion to the density of states, which in doped crystals missed measurements by more, nearly always falling short, and sometimes had the wrong sign.", "Doping only moves the Fermi level in the static crystal's bands, which is crude at 10²¹ per cm³. Phonon drag and polarons are left out, and whether the crystal can be so doped or so heated isn't calculated.", "The remaining notes are on the crystal's structure and ground state.", "The gap in r²SCAN is typically 20 to 30% too narrow, by our tests."], "values": {"net_doping_per_cm3": [1e+18, 1e+19, 1e+20, 1e+21], "seebeck_coefficient_microvolt_per_K": {"300 K": [488, 294, 129, 53], "600 K": [610, 413, 231, 105], "900 K": [690, 493, 303, 150]}, "seebeck_coefficient_with_scattering_by_density_of_states_microvolt_per_K": {"300 K": [425, 232, 70, 20], "600 K": [525, 328, 147, 44], "900 K": [592, 395, 206, 72]}, "seebeck_coefficient_by_axis_microvolt_per_K": {"best conducting": {"300 K": [475, 279, 110, 46], "600 K": [582, 386, 204, 92], "900 K": [662, 464, 276, 135]}, "second": {"300 K": [508, 314, 149, 62], "600 K": [637, 440, 255, 120], "900 K": [717, 520, 327, 164]}, "third": {"300 K": [526, 332, 170, 55], "600 K": [654, 457, 268, 108], "900 K": [720, 522, 327, 155]}}, "conductivity_over_relaxation_time_1e18_per_ohm_m_s": {"300 K": [0.035, 0.34, 3.0, 24], "600 K": [0.029, 0.29, 2.8, 24], "900 K": [0.026, 0.26, 2.6, 24]}, "conductivity_over_relaxation_time_by_axis_1e18_per_ohm_m_s": {"best conducting": {"300 K": [0.07, 0.68, 5.5, 31], "600 K": [0.049, 0.49, 4.4, 30], "900 K": [0.039, 0.39, 3.7, 29]}, "second": {"300 K": [0.02, 0.2, 2.0, 22], "600 K": [0.021, 0.21, 2.1, 22], "900 K": [0.021, 0.21, 2.1, 22]}, "third": {"300 K": [0.014, 0.15, 1.6, 21], "600 K": [0.017, 0.17, 1.8, 20], "900 K": [0.019, 0.19, 1.9, 20]}}, "fermi_level_below_the_valence_band_top_eV": {"300 K": [-0.08, -0.02, 0.06, 0.25], "600 K": [-0.23, -0.11, 0.02, 0.24], "900 K": [-0.41, -0.23, -0.04, 0.21]}, "conductivity_mass_in_electron_masses": {"300 K": [0.81, 0.82, 0.93, 1.2], "600 K": [0.97, 0.97, 1.0, 1.2], "900 K": [1.1, 1.1, 1.1, 1.2]}, "seebeck_mass_in_electron_masses": {"300 K": [0.96, 0.97, 1.1, 1.8], "600 K": [1.2, 1.2, 1.3, 1.9], "900 K": [1.5, 1.5, 1.6, 2.0]}, "highest_power_factor_over_relaxation_time_1e10_W_per_m_K2_s": {"300 K": 6.9, "600 K": 27, "900 K": 53}, "doping_at_that_power_factor_per_cm3": {"300 K": 1e+21, "600 K": 1e+21, "900 K": 1e+21}, "seebeck_coefficient_at_that_power_factor_microvolt_per_K": {"300 K": 53, "600 K": 105, "900 K": 150}, "with_a_coefficient_of_at_least_100_microvolt_per_K": {"highest_power_factor_over_relaxation_time_1e10_W_per_m_K2_s": {"300 K": 5.6}, "doping_at_that_power_factor_per_cm3": {"300 K": 2e+20}, "seebeck_coefficient_at_that_power_factor_microvolt_per_K": {"300 K": 100}}, "gap_of_these_bands_eV": 3.6}, "structure": {"cell": {"a": 5.072, "b": 3.092, "c": 5.364, "beta": 90.24}, "sites": [["Ga", "1a", 0, 0, 0], ["Si", "1a", 0.4933, 0, 0.6675], ["Si", "1b", 0.5005, 0.5, 0.1738], ["Si", "1b", 0.9893, 0.5, 0.5014], ["C", "1a", 0.3956, 0, 0.0061], ["C", "1a", 0.8629, 0, 0.652], ["C", "1b", 0.3637, 0.5, 0.5009], ["N", "1b", 0.8582, 0.5, 0.1903]], "relaxed_in": "r²SCAN", "starting_structure": "a calculated one from the Alexandria database"}, "ground_state": {"method": "r²SCAN", "program": "dft", "energy_above_hull_meV_per_atom": 43, "magnetic_order": "none"}, "notes_on_the_results": {"notes": ["The bands are r²SCAN's, corrected by a fit to HSE06's own levels at 73 k-points. Near the edges the fit misses a point that is left out of it by about 1 meV, on average.", "The bands have a gap of 3.60 eV, against a gap of 3.03 eV in r²SCAN with spin–orbit coupling.", "Within 0.3 eV of their top, the valence bands have maxima at Γ (one valley), at Γ (one valley, 0.12 eV lower) and at Γ (one valley, 0.29 eV lower).", "The highest power factor is sought among the dopings of 10¹⁷ to 10²¹ per cm³ that give the coefficient the carriers' own sign, and leave the Fermi level within 0.5 eV of the gap. At 300, 600 and 900 K it is still rising at one of those limits. At 300 K its coefficient is under 100 μV/K in size, so the carriers' own conduction of heat would leave a poor thermoelectric."]}, "run_times": {"this_property": ["r²SCAN+SOC single point with band energies, 4 runs (8 atoms, 108 k-points): from 9 s (bands at 25 k-points) to 19 s (bands at 213 k-points) on 16 vCPUs (AMD EPYC), summing to 54 s.", "r²SCAN+SOC single point with band energies (8 atoms, 108 k-points, bands at 8 k-points): 12 s on 4 vCPUs (AMD EPYC).", "Gaussian-process model of a hybrid's correction to the bands, 3 runs: 2 s each on 4 vCPUs (AMD EPYC), summing to 6 s.", "HSE06+SOC single point with band energies, 2 runs (8 atoms, 72 k-points, light settings): 31 s (bands at 20 k-points) and 40 s (bands at 28 k-points) on 16 vCPUs (AMD EPYC).", "BoltzTraP2, band interpolation and Boltzmann transport (8 atoms, 14 bands, 479 irreducible k-points): 14 s on 4 vCPUs (AMD EPYC).", "BoltzTraP2, band interpolation and search for valleys (8 atoms, 14 bands, 479 irreducible k-points): 8 s on 4 vCPUs (AMD EPYC).", "Together these used 36 vCPU-minutes."]}}